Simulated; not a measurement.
{"formula": "Sr2LaNbO6", "space_group": "P2_1/c", "property": "electronic permittivity and Born charges", "method": {"name": "HSE06 perturbation theory, with the ions held, on the structure from r²SCAN", "program": "dft", "known_error": "In our tests of HSE06 on 19 crystals without moments, the electronic permittivity was typically 2% from the measured one, and at worst 35% too low."}, "notes": ["The indices and the reflectance, at normal incidence, hold well below the gap and above the vibrations, and the polarisability is by Clausius and Mossotti's relation. A single permittivity is a mean over directions, and the single index and the reflectance follow from the mean electronic permittivity. The principal indices are listed lowest first, and the birefringence is their spread.", "Tensors have x along a and y in the plane of a and b, and a Born tensor is that of the atom at its site's listed position, with a row for each direction of the field. An element's sites are numbered in the structure's order.", "The structure's stability wasn't tested in HSE06.", "The remaining notes are on the crystal's structure and ground state.", "In a wide-gap oxide of Ti, V, Nb, Ta, Mo or W, the gap in r²SCAN is typically 0 to 15% below the measured edge of absorption, by our tests."], "caution": "Some of these results are doubtful; see the notes after them.", "structure": {"cell": {"a": 5.887, "b": 6.072, "c": 10.249, "beta": 124.71}, "sites": [["Sr", "4e", 0.2609, 0.0475, 0.7475], ["La", "2a", 0, 0, 0], ["Nb", "2d", 0.5, 0, 0.5], ["O", "4e", 0.1738, 0.042, 0.2749], ["O", "4e", 0.2743, 0.6825, 0.0484], ["O", "4e", 0.3832, 0.2281, 0.0606]], "relaxed_in": "r²SCAN", "starting_structure": "a calculated one from the Alexandria database"}, "values": {"electronic_permittivity": 4.05, "refractive_index": 2.01, "principal_refractive_indices": [2.001, 2.014, 2.02], "birefringence": 0.019, "reflectance_below_the_gap": 0.113, "electronic_polarisability_Å3_per_formula_unit": 18.1, "electronic_permittivity_tensor": [[4.05, 0, -0.01], [0, 4.08, 0], [-0.01, 0, 4.01]], "born_charges_e": [{"site": "Sr", "mean": 2.47, "tensor": [[2.52, -0.12, -0.06], [-0.17, 2.48, 0.05], [0.01, 0.11, 2.39]]}, {"site": "La", "mean": 4.65, "tensor": [[4.59, -0.41, 0.56], [0.19, 4.76, 0.13], [-0.38, 0.28, 4.61]]}, {"site": "Nb", "mean": 6.91, "tensor": [[6.93, -0.33, -0.49], [0.13, 6.93, -0.1], [0.26, -0.21, 6.87]]}, {"site": "O1", "mean": -2.75, "tensor": [[-2.02, -0.02, -0.4], [-0.09, -1.73, 0.19], [-0.38, 0.18, -4.49]]}, {"site": "O2", "mean": -2.76, "tensor": [[-3.41, 1.41, 0.22], [1.39, -3.07, -0.06], [0.23, -0.08, -1.79]]}, {"site": "O3", "mean": -2.75, "tensor": [[-2.85, -1.32, 0.2], [-1.35, -3.53, 0.36], [0.2, 0.4, -1.85]]}]}, "ground_state": {"method": "r²SCAN", "program": "dft", "energy_above_hull_meV_per_atom": 16, "magnetic_order": "none"}, "notes_on_the_results": {"notes": ["Those differ slightly, which adds to the error of any difference between the runs, and can by itself fail a check.", "The field's k-mesh was a little too coarse. So HSE06's response is corrected by two thirds of the change that r²SCAN shows from that mesh to a converged one, since HSE06's electronic permittivity changed by about that share in our tests. Uncorrected, the mean electronic permittivity is 3.99.", "The remaining notes are on the crystal's structure and ground state.", "Learned potentials relaxed some other structures of this formula and put them higher, and DFT didn't calculate them, so one may still be lower."]}, "run_times": {"this_property": ["HSE06 single point (20 atoms, 8 k-points): 10 s on 16 vCPUs (Intel Xeon).", "HSE06 DFPT permittivity and Born charges with their ground state (20 atoms, 8 k-points): 7.4 min on 16 vCPUs (Intel Xeon).", "r²SCAN DFPT permittivity and Born charges with their ground state (20 atoms, 8 k-points): 57 s on 16 vCPUs (Intel Xeon).", "r²SCAN DFPT permittivity and Born charges with their ground state (20 atoms, 36 k-points, further k-points of its own for the field's response): 29 s on 16 vCPUs (Intel Xeon).", "Together these used 2.4 vCPU-hours."]}}